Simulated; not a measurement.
{"formula": "Dy6Co2Al", "space_group": "Immm", "property": "electric field gradients and quadrupole couplings", "method": {"name": "r²SCAN", "program": "our DFT code", "known_error": "In our tests on 74 crystals, none a known magnet or with a U, 83 quadrupole couplings lay typically 10% from the measured ones, but small ones can be far off, and in four salts with nearly degenerate d orbitals Fe's Mössbauer splittings were mostly 1.6 to 3 times too large."}, "notes": ["The gradients are for atoms at rest. Vzz is the tensor's principal value of largest size. A coupling is the size of eQVzz/h, for the isotope's tabulated quadrupole moment Q (Stone, IAEA, INDC(NDS)-0833, 2021). A site's number counts its element's sites in the structure's order.", "The gradients are those of the magnetic state, whose order, uneven filling of the orbitals or slight distortion can give a site a gradient or an asymmetry that the structure's symmetry forbids. Where it makes a site's atoms differ, the largest is given. An NQR line leaves out the hyperfine field of that order, which would split it.", "In our tests on five metals of lanthanides with 4f in the core, each relaxed in both codes, our DFT code's and VASP's gradients at atoms other than the lanthanide and Pt differed by up to a quarter, and small ones and their asymmetries by more.", "Any hyperfine field from the 4f moments of Dy is left out.", "The remaining notes are on the crystal's structure and ground state.", "Dy is calculated as trivalent, with its 4f electrons held in the core, so their moment and levels are left out. Its PAW file is pslibrary's, regenerated with an added f projector that was set by agreement with VASP.", "r²SCAN puts the magnetic metals Cr, Fe and Co too low in energy beside many of their compounds, so one that has been made can seem unstable, most of all where that element is among its competing phases.", "r²SCAN can give a metal moments that are too large, or that the real one lacks, and can choose the wrong order."], "caution": "Some of these results are doubtful; see the notes after them.", "structure": {"cell": {"a": 9.211, "b": 9.574, "c": 9.865}, "sites": [["Dy", "8l", 0, 0.3021, 0.238], ["Dy", "8m", 0.1875, 0, 0.1743], ["Dy", "8n", 0.2827, 0.3189, 0], ["Co", "4g", 0, 0.1706, 0], ["Co", "4i", 0, 0, 0.3876], ["Al", "2b", 0, 0.5, 0.5], ["Al", "2d", 0.5, 0, 0.5]], "relaxed_in": "r²SCAN", "starting_structure": "a calculated one from the Open Quantum Materials Database"}, "values": {"sites": {"Dy1": {"Vzz_1e21_V_per_m2": null}, "Dy2": {"Vzz_1e21_V_per_m2": null}, "Dy3": {"Vzz_1e21_V_per_m2": null}, "Co1": {"Vzz_1e21_V_per_m2": 5.3, "asymmetry": 0.64, "isotope": "59Co", "quadrupole_coupling_size_MHz": 53.8, "highest_NQR_line_MHz": 11.0}, "Co2": {"Vzz_1e21_V_per_m2": -4.8, "asymmetry": 0.73, "isotope": "59Co", "quadrupole_coupling_size_MHz": 48.8, "highest_NQR_line_MHz": 9.85}, "Al1": {"Vzz_1e21_V_per_m2": -0.7, "asymmetry": 0.51, "Vzz_axis": "along c", "isotope": "27Al", "quadrupole_coupling_size_MHz": 2.49, "highest_NQR_line_MHz": 0.714}, "Al2": {"Vzz_1e21_V_per_m2": -0.42, "asymmetry": 0.61, "Vzz_axis": "along a", "isotope": "27Al", "quadrupole_coupling_size_MHz": 1.49, "highest_NQR_line_MHz": 0.422}}}, "ground_state": {"method": "r²SCAN", "program": "our DFT code", "energy_above_hull_meV_per_atom": 6, "magnetic_order_without_4f_moments": "antiferromagnetic"}, "notes_on_the_results": {"notes": ["In 10²¹ V/m², Vzz comes out as +12.2 (asymmetry 0.74) at Dy1, +2.45 (asymmetry 0.72) at Dy2 and −16.9 (asymmetry 0.20) at Dy3. That isn't given as a value, since the 4f electrons are frozen as a round shell, which leaves out their own gradient.", "By Löwdin's projections, Al1's p orbital along the axis of Vzz holds 0.89 electrons, and the two across it 0.90 each on average; Al2's p orbital along the axis of Vzz holds 0.87 electrons, and the two across it 0.84 each on average. These counts move charge from anions to cations, so they compare only between sites with like neighbours, and to about 0.03 electron. In our tests an imbalance of under 0.2 electron followed the gradient poorly.", "At Co1 and Co2, a coarser mesh of k-points may change the gradient by up to a quarter, or by 0.04 × 10²¹ V/m² where it is small."]}, "run_times": {"this_property": ["Our DFT code, r²SCAN single point with electric field gradients, 3 runs (36 atoms, spin-polarised): from 2.1 min (72 k-points) to 8.8 min (128 k-points) on 16 vCPUs (AMD EPYC), summing to 16 min.", "Our DFT code, r²SCAN single point (36 atoms, 108 k-points, spin-polarised): 6.1 min on 16 vCPUs (AMD EPYC).", "Together these used 5.9 vCPU-hours."]}}